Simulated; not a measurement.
{"step": "Si3H8* → SiH3SiH2SiH2* + H*", "face": "CoSi₂(111)", "about": "Part of a network of reactions for the thermal atomic layer deposition of CoSi2 on itself. The slab was cut from the crystal at rev-vdW-DF2's lattice (a = 5.349 Å), and is 10.7 Å thick, with its lowest 50% of atoms held and Si outermost. In rev-vdW-DF2 it had the lowest surface energy of 18 endings of 9 low-index faces that aren't polar, each in its smallest cell, at chemical potentials midway between those of the film's equilibria with its two neighbouring solids. In rev-vdW-DF2's tests of this slab with Cl, CO and an adatom, a finer k-mesh than the energies' moved an energy of adsorption by up to 0.02 eV (1.6%), a wider cell (where the site was the same) by 0.01 eV (1.2%), and more held layers by 0.09 eV (7.5%), where the percentages are of those energies' mean size.", "method": "Plane-wave PAW DFT in our DFT code. rev-vdW-DF2 made the structures and vibrations, from starts that learned potentials proposed, and r²SCAN+rVV10, optB88-vdW and RPBE are single points on those structures. optB88-vdW is close kin to rev-vdW-DF2, so their agreement shows little, and RPBE has no dispersion, so it binds large fragments too weakly. A star marks what is adsorbed. Each fragment is alone in its cell on a clean face, where a film that grows is crowded and rough. Energies are electronic, with no zero-point energy unless they say so. The slab is Co36Si72, with its lowest 54 atoms held, in a cell of 1.12 nm² by 30 Å, with a dipole correction. Its k-mesh is 2×2 shifted for structures and 3×3 shifted for energies, which are extrapolated from a Gaussian smearing of 0.2 eV. Each energy had a search for lower electronic states. rev-vdW-DF2's also tested for a magnet, and the other methods have spin only where it found one. Wavenumbers are with the slab held still, so by the reduced mass the stretch of a bond to one of its atoms is too low, by up to about half where that atom is much the lighter. Reactants and products are each at their lowest found, and apart, from runs that aren't among those timed here. For a metal complex that any cycle doses, a whole silane, H2, O2, O3 and N2O, that is only among the forms in which it lands from the gas. Free molecules and solids were relaxed in rev-vdW-DF2 too, in cells and meshes of their own, and each method has one cutoff for them and the slab. Atoms count as bonded within 1.22 times the sum of their covalent radii plus 0.1 Å, and hollows of different stacking aren't told apart.", "search": "The learned potential PET-MAD began 18 scans and 40 guesses with the bonds half made, and refined the lowest, which it also tried at 24 other places. Another learned potential climbed from 32 copies of the lowest tops. DFT tried 2 of the lowest paths, and a lower one may exist. Moves between sites and conformers are taken to be faster than the step. One calculator jumped between all these structures, which is the likely cause of any warning on its trajectory's energy.", "known_errors": ["Against 15 barriers of small molecules on Ru, Rh, Ir and NiAl, derived from measurements (three are those of functionals that match molecular beams, one of them RPBE), the mean absolute error was 0.41 eV (46% of the mean size) in rev-vdW-DF2, 0.50 (55%) in r²SCAN+rVV10, 0.35 (39%) in optB88-vdW and 0.16 (18%) in RPBE. On average rev-vdW-DF2 put the 7 from the gas 0.56 eV (77%) too low, the 5 splittings on the surface 0.29 eV (31%) too low and the 3 recombinations 0.28 eV (22%) too high. In rev-vdW-DF2, 29 differences between them of over 0.2 eV (0.87 on average) were 58% off, and 86% had the right sign. So rev-vdW-DF2 missed our pass mark (0.2 eV and 25%, with differences under 50% off and 85% right in sign). RPBE met it. Trends between faces are barely tested. No measured case had a halogen, a precursor or a large ligand, or was on Mo or a silicide.", "A random 162 steps were searched again on PET-MAD alone, about three times as hard and from another seed. In rev-vdW-DF2 its top was over 0.1 eV lower (about 14% of a typical barrier) in 24, and that much higher in 11. Only 10 of the lower ones were converged saddles that lead to the products, and those were at most 0.5 eV lower.", "As a test of the program alone, VASP made r²SCAN+rVV10 single points on the same structures for 1099 steps of smaller fragments without spin. Its barriers differed from our DFT code's by a mean 0.004 eV (0.6% of their mean size), and by at most 0.03."], "outcome": "The top is a saddle that was converged on DFT's forces, with a negative curvature along its mode. DFT relaxations from its two sides gave the structures before and after it. Those could stop at 0.05 eV/Å, so either may be a shelf and no true minimum. The saddle's mode hardly changes the reacting Si–H distance, so it's mainly another motion, such as a turn, a slide or an approach to the slab.", "top_above_the_reactants_eV": {"rev-vdW-DF2": 0.32, "r²SCAN+rVV10": 0.22, "optB88-vdW": 0.37, "RPBE": 0.37, "range": "0.15 eV, 47% of their mean size (0.15 eV without RPBE)"}, "top_above_the_free_molecule_eV": {"rev-vdW-DF2": -0.2, "r²SCAN+rVV10": -0.28, "optB88-vdW": -0.26, "RPBE": 0.66, "range": "0.94 eV, 269% of their mean size (0.08 eV without RPBE)", "signs": "differ, but only by RPBE's"}, "reaction_energy_eV": {"rev-vdW-DF2": -1.03, "r²SCAN+rVV10": -1.3, "optB88-vdW": -0.84, "RPBE": -0.84, "range": "0.46 eV, 46% of their mean size (0.46 eV without RPBE)", "signs": "agree"}, "rates": {"about": "By transition-state theory, at kT/h over the highest in free energy of the top and the two sides, with no tunnelling, diffusion or count of equivalent paths. Where two fragments meet, a constant is per site, and is to be multiplied by both coverages. The adsorbate's atoms vibrate harmonically on a rigid slab, with imaginary modes and those under 50 cm⁻¹ raised to that, which understates the entropy of what is loosely bound.", "°C": [200, 300, 400], "forward": {"rev-vdW-DF2_zero_point_change_to_the_top_eV": -0.04, "rev-vdW-DF2_prefactor_over_the_top_at_300_°C_per_s": "2.8e+12", "log10_rate_constant_per_s": {"rev-vdW-DF2": [9.5, 10.0, 10.4], "r²SCAN+rVV10": [10.5, 10.9, 11.1], "optB88-vdW": [9.0, 9.6, 10.0], "RPBE": [8.9, 9.6, 10.0], "range": [1.6, 1.3, 1.1], "range_without_RPBE": [1.5, 1.3, 1.1]}}, "backward": {"rev-vdW-DF2_zero_point_change_to_the_top_eV": -0.01, "rev-vdW-DF2_prefactor_over_the_top_at_300_°C_per_s": "2.8e+13", "log10_rate_constant_per_s": {"rev-vdW-DF2": [-0.9, 1.7, 3.4], "r²SCAN+rVV10": [-2.8, 0.1, 2.1], "optB88-vdW": [0.5, 2.8, 4.4], "RPBE": [0.6, 2.9, 4.5], "range": [3.4, 2.8, 2.4], "range_without_RPBE": [3.3, 2.7, 2.3]}}, "from_the_gas": {"about": "Of an ideal gas that is trapped at every collision, and then either leaves or takes this step, on 15 sites a nm².", "collisions_per_site_and_s_at_10_Pa": [8400.0, 7600.0, 7000.0], "log10_chance_per_collision": {"rev-vdW-DF2": [-2.1, -2.3, -2.5], "r²SCAN+rVV10": [-1.3, -1.7, -1.9], "optB88-vdW": [-1.5, -1.8, -2.0], "RPBE": [-11.2, -9.8, -8.9], "range": [9.9, 8.1, 7.0], "range_without_RPBE": [0.8, 0.6, 0.6]}}}, "in_rev-vdW-DF2": {"apart": {"Si3H8*": "no bond to the slab", "H*": "H to 1 Co and 1 Si", "SiH3SiH2SiH2*": "Si to 1 Co and 2 Si"}, "along_the_path": {"before": {"eV_against_the_top_on_the_structures_mesh": -0.33, "parting_Si8–H10_Å": 1.5, "bonded": "no bond to the slab"}, "top": {"eV_against_the_top_on_the_structures_mesh": 0.0, "parting_Si8–H10_Å": 1.54, "bonded": "no bond to the slab"}, "after": {"eV_against_the_top_on_the_structures_mesh": -0.66, "parting_Si8–H10_Å": 2.07, "bonded": "Si to 1 Co and 2 Si; H to 1 Co and 1 Si"}}, "at_the_top": {"bonds_to_the_slab_Å": "none, and the nearest contact is 2.12 Å", "own_bonds_Å": {"Si1–H2": 1.49, "Si1–H3": 1.5, "Si1–H4": 1.5, "Si1–Si5": 2.35, "Si5–H6": 1.5, "Si5–H7": 1.5, "Si5–Si8": 2.35, "Si8–H9": 1.5, "Si8–H10": 1.54, "Si8–H11": 1.5}, "bader_charge_e": -0.01, "bader_charges_e": {"Si1": 1.98, "Si5": 1.3, "Si8": 1.8}, "work_function_eV": {"clean": 5.15, "with_it": 4.77}, "largest_move_of_a_slab_atom_Å": 0.12, "wavenumbers_cm-1": "98i 28 37 40 59 82 101 133 151 308 366 408 422 446 535 543 657 664 798 837 841 878 898 900 915 1726 2109 2122 2129 2134 2142 2147 2150", "structure_Å": "Si1 0.00 0.00 3.51; H2 -1.05 0.21 2.47; H3 1.15 0.92 3.25; H4 -0.59 0.32 4.85; Si5 0.75 -2.23 3.57; H6 1.89 -2.46 2.63; H7 1.23 -2.54 4.95; Si8 -0.94 -3.77 3.04; H9 -2.26 -3.42 3.64; H10 -1.14 -3.77 1.51; H11 -0.59 -5.18 3.40"}}, "notes": ["Si3H8* is taken as it lands from the gas, with no full bond from its Si to the slab. A form with one may be much lower, and may be the one in which it lands on another face.", "In RPBE the reactant lies above the free molecule at this structure, so that method's rates here mean little."], "doubts": ["Some of these results are doubtful; see the notes after them."], "notes_on_the_results": {"doubts": ["SiH3SiH2SiH2* has a pose 0.38 eV lower in rev-vdW-DF2 that counts as broken, though its Si–H distance is only 2.06 Å, so its energy depends on where a bond is taken to end."]}, "run_times": ["a search for a fragment's poses with the learned potential PET-MAD (119 atoms): 894 s on 16 vCPUs (AMD EPYC).", "a search for a step's saddles with the learned potential PET-MAD (119 atoms): 3,841 s on 16 vCPUs (AMD EPYC).", "rev-vdW-DF2 search for a saddle and its ends in our DFT code, with the learned potential PET-MAD choosing the steps, 2 runs (119 atoms): 772 to 1,056 s each on 16 vCPUs (AMD EPYC).", "rev-vdW-DF2 relaxation of a slab in our DFT code (108 atoms): 32 s on 16 vCPUs (AMD EPYC).", "rev-vdW-DF2 single point on a slab in our DFT code, with a search for lower electronic states, 3 runs (108 to 119 atoms): 27 to 435 s each on 16 vCPUs (AMD EPYC).", "r²SCAN+rVV10 single point on a slab in our DFT code, with a search for lower electronic states, 2 runs (108 to 119 atoms): 159 to 238 s each on 16 vCPUs (AMD EPYC).", "optB88-vdW single point on a slab in our DFT code, with a search for lower electronic states, 2 runs (108 to 119 atoms): 43 to 77 s each on 16 vCPUs (AMD EPYC).", "RPBE single point on a slab in our DFT code, with a search for lower electronic states, 2 runs (108 to 119 atoms): 38 to 44 s each on 16 vCPUs (AMD EPYC).", "searches for saddles and their ends with a learned potential, and not DFT (119 atoms): 7 s on one shared H100.", "rev-vdW-DF2 force constants of an adsorbate by finite differences in our DFT code, 2 runs (119 atoms): 508 to 716 s each on 16 vCPUs (AMD EPYC)."]}